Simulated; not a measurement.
{"formula": "In4As3P", "space_group": "Pmm2", "property": "point defect", "of": {"defect": "P on In's site", "site": ["In", "1a", 0, 0, 0]}, "method": {"name": "r²SCAN+rVV10 supercell at one k-point, searched from several starting structures in PBEsol, corrected for its size, and set against HSE06's band edges", "program": "VASP 6.6.1, with our DFT code for the band edges and the permittivity, and pydefect 0.10.1 for the correction", "known_error": "This sort of defect wasn't checked systematically, but donors' levels deeper than 0.1 eV were 0.4 eV from measured ones on average, and anion vacancies' 0.6 eV; formation energies were 0.5 eV off for Schottky and Frenkel pairs, nearly all in halides, and a like calculation of neutral oxygen vacancies was 0.8 eV off."}, "notes": ["Only the nearest neighbours are listed, so longer bonds may be left out."], "caution": "Some of these results are doubtful; see the notes after them.", "values": {"host_band_gap_eV": 0.64, "stable_charges": [2, 1, 0], "further_charges_may_be_stable": true, "transition_levels": [{"charges": "+2/+1", "above_valence_band_eV": 0.6, "below_conduction_band_eV": 0.03}, {"charges": "+1/0", "above_valence_band_eV": null, "below_conduction_band_eV": null}], "formation_energy_with_fermi_level_at_valence_band_top_eV": {"+2": 0.63, "+1": 1.23, "0": null}, "formation_energy_with_fermi_level_in_mid_gap_eV": 1.26, "growth_for_these_energies": {"favours_the_defect": "most", "chemical_potentials_from_elements_at_0_K_eV": {"P": 0.0, "In": -0.7}, "in_equilibrium_with": ["elemental P", "solid InAs from the Materials Project"]}, "opposite_growth": {"chemical_potentials_from_elements_at_0_K_eV": {"P": -0.7, "In": 0.0}, "in_equilibrium_with": ["elemental In", "solid InAs from the Materials Project"], "adds_to_formation_energy_eV": 1.41}, "unpaired_electrons": {"+2": 0, "+1": 1}}, "structure": {"cell": {"a": 4.264, "b": 8.531, "c": 6.032}, "sites": [["In", "1a", 0, 0, 0], ["In", "1b", 0, 0.5, 0.0151], ["In", "2h", 0.5, 0.2559, 0.4998], ["As", "1c", 0.5, 0, 0.2544], ["As", "2g", 0, 0.2536, 0.7538], ["P", "1d", 0.5, 0.5, 0.2532]], "relaxed_in": "r²SCAN+rVV10", "starting_structure": "a calculated one from the Materials Project"}, "ground_state": {"method": "r²SCAN+rVV10", "program": "our DFT code", "energy_above_hull_meV_per_atom": 2, "magnetic_order": "none"}, "notes_on_the_results": {"notes": ["Charges from +2 to −4 were calculated, in a supercell of 48 atoms whose images lie 10.4 Å apart. There, at one mean-value k-point, away from Γ, VASP relaxed 30 defect structures with PBEsol, and then, with r²SCAN+rVV10, the best at each charge that the defect held. A relaxation stops, often at its first step in the second functional, once it is predicted to gain under 4 meV more in the first or 8 meV in the second, and that gain is counted. One that runs out of steps may have up to 50 meV left. The size correction (after Kumagai and Oba) uses a static permittivity of 13.7 to 14.4 by axis, from our DFT code's perturbation theory with r²SCAN. That functional gives this crystal a direct gap of only 0.36 eV, so the permittivity is a rough one, from a coarse k-mesh that avoids the points of high symmetry. Of three sites it is on the one that is lowest at a charge of +2, by 0.05 and 0.09 eV in PBEsol. Its other charges were started only there, and on another site its levels may differ.", "Aligned by the mean electrostatic potential, HSE06's valence-band top lies 0.16 eV below r²SCAN+rVV10's, and its conduction-band bottom 0.15 eV above r²SCAN+rVV10's, whose gap is 0.33 eV with the supercell's settings. Unless it is said below, a deep level stays put while those edges move, so its depth changes by that edge's shift.", "The level (+1/0) isn't given: a further electron may well be held like the one before it, but this method can't show how deeply. It isn't known whether the defect can turn negative.", "At a charge of +2, it has 4 As at 2.38 Å, where In had 4 As at 2.63 Å. At a charge of +1, with one unpaired electron and 73% of the atoms' spin on one P and four As, it has 4 As at 2.45 Å, where In had 4 As at 2.63 Å.", "At a charge of 0 it or the atoms near it can rearrange, but the best such structure that was found misses being stable by 0.19 eV where it comes nearest: it has 3 As at 2.38 Å, where In had 4 As at 2.63 Å (of which 1 As is now 3.66 Å away), and lies 1.4 Å off the site.", "These energies put the crystal 2 meV per atom above its competing phases of other formulas, which is within the functional's error, so it is taken as level with them, which narrows the chemical potentials' range or fixes them.", "These further numbers aren't settled. By r²SCAN+rVV10's own states, at +2, +1, 0, −1, −2, −3 and −4, (+1/0) lies 0.18 eV inside the conduction band.", "These numbers aren't settled, and are only for information. With the Fermi level at the valence-band top, the formation energy came out at 1.86 eV or less at a charge of 0. A bound isn't a run's energy, but that of the next charge with a weakly bound carrier added.", "With the Fermi level at the valence-band top, the formation energy is 3.45 eV at a charge of −1, 5.22 eV at −2, 7.06 eV at −3 and 9.10 eV at −4. By these runs those charges are never stable, and in a larger cell the defect may not keep them.", "The remaining notes are on the crystal's structure and ground state.", "In r²SCAN+rVV10, a gap as narrow as this crystal's is often half the real one, or less."]}, "run_times": {"this_property": ["Our DFT code, r²SCAN single point, 2 runs (8 atoms): 10 s (54 k-points) and 20 s (180 k-points) on 4 vCPUs (AMD EPYC).", "Our DFT code, r²SCAN single point with band energies (8 atoms, 108 k-points, bands at 135 k-points): 10 s on 16 vCPUs (AMD EPYC).", "Our DFT code, r²SCAN single point with band energies, 3 runs (8 atoms, 108 k-points): from 10 s (bands at 4 k-points) to 14 s (bands at 17 k-points) on 4 vCPUs (AMD EPYC), summing to 35 s.", "Our DFT code, HSE06 single point with band energies (8 atoms, 108 k-points, bands at 3 k-points): 2.3 min on 16 vCPUs (AMD EPYC).", "Our DFT code, r²SCAN DFPT permittivity and Born charges with their ground state (8 atoms, 54 k-points): 87 s on 16 vCPUs (AMD EPYC).", "Our DFT code, r²SCAN DFPT Γ-point phonons with their ground state (8 atoms, 54 k-points): 7.7 min on 16 vCPUs (AMD EPYC).", "pydefect, finite-size charge corrections, 31 runs: 1 to 4 s each on 4 vCPUs (AMD EPYC), summing to 74 s.", "Its runs, timed or not, include those on the perfect crystal, and any on an element, but not those behind its hull of competing phases."]}}